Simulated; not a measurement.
{"formula": "Sr2OsH6", "space_group": "Fm-3m", "property": "lattice thermal conductivity", "of": {"temperature_K": 300}, "method": {"name": "the phonons' Boltzmann equation with three-phonon, four-phonon and isotope scattering, and wave-like tunnelling between branches, on forces from r²SCAN", "program": "The DFT code, and phono3py 4.13, with our own scripts for the force constants, the four-phonon rates and the isotopes' scattering", "known_error": "In our test of r²SCAN near 300 K on 44 crystals that are bonded in three dimensions, it lay typically 13% above single crystals' measured values and 50% above polycrystals', and one in ten was off by a factor of 2. None of those was a metal or a magnet, or held hydrogen. Our first tests had four-phonon rates from the quartic constants alone. With this record's method, on r²SCAN's or r²SCAN+rVV10's forces from the DFT code, 68 crystals' conductivities near 300 K lay a median of 12% above their measured values, and missed them by a factor of 1.3 on average. Most of those have no molecular ion."}, "notes": ["The conductivity is a mean over directions, for the perfect lattice as it is at 0 K, whether or not that survives to this temperature.", "The force constants were fitted to the forces in 56 randomly displaced supercells, with Born charges found by perturbation theory with r²SCAN.", "The strongest bonds set the cubic forces' share, which says little of a loosely held atom.", "The carriers' medians are weighted by the heat that each mode carries, and that of the free path needn't be the product of the other two. These medians follow whichever modes still carry the heat, so more scattering can raise them.", "Branches are counted from the lowest at each wavevector.", "The phonons' mesh has 1,331 wavevectors, and a listed mode's share of the heat is that of all its equivalent wavevectors together. The modes nearest Γ also stand for the longer waves that the mesh misses, so their shares, and those of the lowest frequencies, depend on the mesh. The four-phonon rates are sampled at random, so the lifetime and share of a mode that is scattered mostly that way can be far off.", "Tunnelling between branches is in the conductivity, and is left out of the shares of the heat and of the medians.", "The grains' walls are taken to scatter every phonon.", "The crystal is taken as perfectly ordered, and any mixing of its elements on one kind of site, as in a solid solution, would usually lower the conductivity, and greatly if their masses differ widely.", "Hydrogen's zero-point motion is large, and its effect on the force constants is left out. In our test, r²SCAN gave LiH 1.5 times its measured conductivity, and NaH 3 times a pressed pellet's.", "Wavevectors q are in the reciprocal axes of the conventional cell.", "The values leave out spin–orbit coupling.", "The remaining notes are on the crystal's structure and ground state.", "The gap in r²SCAN is typically 20 to 30% too narrow, by our tests.", "With spin–orbit coupling a gap in r²SCAN is usually too narrow, so it needn't be nearer the real one than the gap without."], "values": {"conductivity_W_per_m_K": 13, "isotopically_pure_conductivity_W_per_m_K": 13, "conductivity_in_100_nm_grains_W_per_m_K": 8.0, "frequency_below_which_heat_is_carried_in_100_nm_grains_cm-1": {"50%": 85, "90%": 133}, "percent_of_heat_by_the_lowest_three_branches_in_100_nm_grains": 66, "lattice_thermal_diffusivity_mm2_per_s": 7.4, "isochoric_heat_capacity_MJ_per_m3_K": 1.69, "heat_carriers": {"median_free_path_nm": 43, "median_speed_km_per_s": 2.2, "median_lifetime_ps": 19, "percent_of_heat_capacity_that_carries_half_the_heat": 4.1}, "frequency_below_which_heat_is_carried_cm-1": {"50%": 75, "90%": 130}, "percent_of_heat_by_frequency_cm-1": {"0 to 20": 6, "20 to 40": 15, "40 to 60": 17, "60 to 80": 17, "80 to 100": 16, "100 to 120": 13, "120 to 140": 13, "over 140": 4}, "percent_of_heat_by_branch": {"1": 17, "2": 27, "3": 30, "4": 5, "5": 6, "6": 7, "7 to 27": 8}, "modes_that_carry_the_most_heat": [{"branch": 3, "at": "q = (2/11, 0, 0)", "equivalent_wavevectors": 6, "frequency_cm-1": 35, "speed_km_per_s": 4.3, "lifetime_ps": 80, "percent_of_heat": 3.5}, {"branch": 3, "at": "q = (1/11, 1/11, 1/11)", "equivalent_wavevectors": 8, "frequency_cm-1": 28, "speed_km_per_s": 4.1, "lifetime_ps": 54, "percent_of_heat": 3.0}, {"branch": 2, "at": "q = (2/11, 2/11, 0)", "equivalent_wavevectors": 12, "frequency_cm-1": 30, "speed_km_per_s": 2.6, "lifetime_ps": 110, "percent_of_heat": 2.8}, {"branch": 2, "at": "q = (3/11, 3/11, 1/11)", "equivalent_wavevectors": 24, "frequency_cm-1": 45, "speed_km_per_s": 2.4, "lifetime_ps": 63, "percent_of_heat": 2.4}, {"branch": 3, "at": "q = (3/11, 1/11, 1/11)", "equivalent_wavevectors": 24, "frequency_cm-1": 55, "speed_km_per_s": 4.0, "lifetime_ps": 20, "percent_of_heat": 2.4}, {"branch": 2, "at": "q = (1/11, 1/11, 1/11)", "equivalent_wavevectors": 8, "frequency_cm-1": 18, "speed_km_per_s": 2.6, "lifetime_ps": 110, "percent_of_heat": 2.3}, {"branch": 1, "at": "q = (1/11, 1/11, 1/11)", "equivalent_wavevectors": 8, "frequency_cm-1": 18, "speed_km_per_s": 2.6, "lifetime_ps": 110, "percent_of_heat": 2.3}, {"branch": 3, "at": "q = (5/11, 3/11, 1/11)", "equivalent_wavevectors": 48, "frequency_cm-1": 90, "speed_km_per_s": 3.0, "lifetime_ps": 19, "percent_of_heat": 2.3}], "heat_capacity_weighted_anharmonic_linewidth_percent_of_frequency": 0.99, "cubic_forces_at_classical_thermal_displacements_percent_of_harmonic": 19, "four_phonon_percent_of_heat_carrying_phonons_scattering": 23, "tunnelling_percent_of_conductivity": 1}, "structure": {"cell": {"a": 7.617}, "sites": [["Sr", "8c", 0.25, 0.25, 0.25], ["Os", "4a", 0, 0, 0], ["H", "24e", 0.2263, 0, 0]], "relaxed_in": "r²SCAN", "starting_structure": "a calculated one from the Materials Project"}, "ground_state": {"method": "r²SCAN", "program": "dft", "energy_above_hull_meV_per_atom": 0, "magnetic_order": "none"}, "notes_on_the_results": {"notes": ["The isotopes' scattering is by Tamura's formula, with each atom's density of modes from our own sum over 37,037 wavevectors, in place of phono3py's widths.", "The four-phonon rates are our own sum of the golden rule. Beside the quartic constants, their amplitude has the cubic ones in second order, which cancel much of the quartic term where stiff bonds swing. Here four-phonon scattering still gives much of the mean linewidth. Small errors in the fitted constants can spoil that cancellation, so the linewidth may be too high, and the conductivity too low.", "Resonances, which the three-phonon rates already count, are subtracted from the four-phonon ones, and a rate that then falls below zero is set to zero. Setting those rates to zero raises the mean linewidth by at least 14%.", "The conductivity would be 41% higher without four-phonon scattering, and 4% lower in the relaxation-time approximation.", "Our own correction for the longest sound waves, which phono3py's mesh samples poorly, gives 7% of the conductivity.", "By the fitted force constants, the lowest optical mode at Γ is 132 cm⁻¹, with 53% of its kinetic energy on Sr and 47% on Os; and the lowest mode of the waves that double the cell, at L, is 71 cm⁻¹, moving the atoms mostly across the wavevector, with 67% of its kinetic energy on Os and 31% on Sr. A mode can be low because its atoms are heavy, so these shares needn't show which atom is held most loosely.", "A separate calculation of its harmonic spectrum, by frozen waves, found no imaginary mode at its own wavevectors."]}, "run_times": {"this_property": ["Drawing of randomly displaced supercells: 1 s on 4 vCPUs (AMD EPYC).", "r²SCAN single point, 24 runs: from 6 s (45 atoms, 12 k-points) to 12 s (45 atoms, 3×3×3 k-mesh) on 16 vCPUs (AMD EPYC), summing to 3.1 min.", "r²SCAN single point, 36 runs: from 8 s (27 atoms, 18 k-points) to 17 s (36 atoms, 18 k-points) on 4 vCPUs (AMD EPYC), summing to 7.4 min.", "r²SCAN DFPT permittivity and Born charges with their ground state (9 atoms, 5×5×5 k-mesh, further k-points of its own for the field's response): 10 s on 4 vCPUs (AMD EPYC).", "phono3py and our own script, phonon Boltzmann transport with three-phonon scattering and randomly sampled four-phonon processes, after a fit of force constants to given forces (9 atoms, 1,331 three-phonon q-points): 22 min on 16 vCPUs (AMD EPYC).", "Together these used 7.3 vCPU-hours."]}}